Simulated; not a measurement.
{"formula": "SrUHfS6", "space_group": "P-31c", "property": "electric field gradients and quadrupole couplings", "method": {"name": "r²SCAN+rVV10", "program": "dft", "known_error": "In our tests on 74 crystals, 83 quadrupole couplings of various elements lay typically 10% from the measured ones, and within 25% four times in five, though small ones can be far off."}, "notes": ["The gradients are for atoms at rest. Vzz is the tensor's principal value of largest size. A coupling is the size of eQVzz/h, for the isotope's tabulated quadrupole moment Q (Stone, IAEA, INDC(NDS)-0833, 2021). The gradients are calculated with harder PAW data than usual, which can change the gradients at elements other than U by about a tenth.", "Spin–orbit coupling is left out, which can move the gradients at and beside U and Hf. In our tests it moved some heavy elements' by next to nothing, and Bi's in Bi₂Se₃ by over half.", "The remaining notes are on the crystal's structure and ground state.", "The gap in r²SCAN+rVV10 is typically 20 to 30% too narrow, by our tests.", "With spin–orbit coupling a gap in r²SCAN+rVV10 is usually too narrow, so it needn't be nearer the real one than the gap without."], "structure": {"cell": {"a": 6.587, "c": 12.556}, "sites": [["Sr", "2b", 0, 0, 0], ["U", "2c", "1/3", "2/3", 0.25], ["Hf", "2d", "2/3", "1/3", 0.25], ["S", "12i", 0.0018, 0.3765, 0.6332]], "relaxed_in": "r²SCAN+rVV10", "starting_structure": "a calculated one from the Alexandria database"}, "values": {"sites": {"Sr": {"Vzz_1e21_V_per_m2": -0.086, "asymmetry": 0.0, "isotope": "87Sr", "quadrupole_coupling_size_MHz": 0.634, "highest_NQR_line_MHz": 0.106}, "U": {"Vzz_1e21_V_per_m2": -4.84, "asymmetry": 0.0, "Vzz_axis": "along c"}, "Hf": {"Vzz_1e21_V_per_m2": -6.48, "asymmetry": 0.0, "isotope": "177Hf", "quadrupole_coupling_size_MHz": 528, "highest_NQR_line_MHz": 113}, "S": {"Vzz_1e21_V_per_m2": 1.4, "asymmetry": 0.59, "isotope": "33S", "quadrupole_coupling_size_MHz": 2.35, "highest_NQR_line_MHz": 1.24}}}, "ground_state": {"method": "r²SCAN+rVV10", "program": "dft", "energy_above_hull_meV_per_atom": 94, "magnetic_order": "none"}, "run_times": {"this_property": ["r²SCAN+rVV10 single point with electric field gradients (18 atoms, 108 k-points, 800 eV cutoff): 85 s on 16 vCPUs (Intel Xeon)."]}}